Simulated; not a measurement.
{"formula": "Tb3OsO7", "space_group": "Cmcm", "property": "refractive index and optical absorption", "method": {"name": "r²SCAN by independent particles, moved to HSE06's gap, without excitons, local fields, phonons or spin–orbit coupling", "program": "our DFT code", "known_error": "We have no test on magnets or with 4f electrons held in the core, and in our tests on 54 other crystals with direct gaps over 1.2 eV, it missed the refractive index measured below the gap by 3% on average."}, "notes": ["Spin–orbit coupling, which is left out, may change the gap and this spectrum.", "Spin–orbit coupling, which is left out, may lower the onsets.", "The onsets share the error of HSE06's gap. In our one test on a magnet of a 4d or 5d metal HSE06's gap was about 2 eV wider than the measured one, and in 44 magnetic insulators of 3d metals it missed by 0.7 eV on average.", "The remaining notes are on the crystal's structure and ground state.", "Tb is calculated as trivalent, with its 4f electrons held in the core, so their moment and levels are left out. Its PAW file is pslibrary's, regenerated with an added f projector that was set by agreement with VASP.", "Tb's filled 4f level can really lie above the anions' bands, and narrow the gap greatly.", "With spin–orbit coupling a gap in r²SCAN is usually too narrow, so it needn't be nearer the real one than the gap without.", "The ground state's values with spin–orbit coupling are our DFT code's without it, plus the changes that VASP finds in r²SCAN, since our DFT code can't add it with our PAW files that hold 4f electrons in the core.", "The magnetic orders were compared without spin–orbit coupling, which is strong on Os, and can change which is lowest.", "r²SCAN can choose the wrong magnetic order, or give one to a crystal that really has none."], "caution": "Some of these results are doubtful; see the notes after them.", "structure": {"cell": {"a": 10.518, "b": 7.318, "c": 7.378}, "sites": [["Tb", "4a", 0, 0, 0], ["Tb", "8g", 0.2268, 0.2943, 0.25], ["Os", "4b", 0, 0.5, 0], ["O", "4c", 0, 0.4207, 0.25], ["O", "8g", 0.1329, 0.023, 0.25], ["O", "16h", 0.1274, 0.308, 0.5358]], "relaxed_in": "r²SCAN", "starting_structure": "a calculated one from the Materials Project"}, "values": {"refractive_index_at_long_wavelengths": 2.21, "electronic_permittivity": 4.88, "refractive_index_at_589_nm": 2.34, "refractive_index_at_589_nm_by_polarisation": {"along a": 2.24, "along b": 2.29, "along c": 2.48}, "birefringence_at_long_wavelengths": 0.116, "birefringence_at_589_nm": 0.234, "abbe_number": null, "onset_of_direct_absorption_at_1_per_μm_eV": 2.66, "onset_above_band_gap_eV": 0.14, "onset_of_direct_absorption_at_10_per_μm_eV": 2.95, "direct_absorption_at_589_nm_per_μm": 0, "efficiency_of_an_ideal_solar_cell_0.5_μm_thick_by_direct_absorption_percent": 8.5}, "ground_state": {"method": "r²SCAN", "program": "our DFT code", "energy_above_hull_meV_per_atom": 0, "magnetic_order_without_4f_moments": "antiferromagnetic"}, "notes_on_the_results": {"notes": ["Every transition is moved up by 1.23 eV, which makes the least direct gap 2.56 eV, as in HSE06. The band gap in HSE06 is 2.51 eV, and without phonons nothing is absorbed between the two.", "The transition across r²SCAN's least direct gap is forbidden or nearly so: its Kane energy 2|p|²/m is under 0.01 eV. No transition at that point up to 3.0 eV higher has a mean Kane energy of 1 eV.", "The polarisations' onsets lie close together: their spread, from where one reaches 1 per μm to where all do, is 0.06 eV.", "Up to 10 eV, the mean ε₂, smoothed, has peaks of 4.8 at 3.1 eV and 3.7 at 4.8 eV.", "The mean index rises by 0.1888 from 656 to 486 nm, for an Abbe number of 7.1, which doesn't count, since the crystal absorbs at or near those wavelengths.", "Sunlight (AM1.5G) offers 6.1 mA/cm² above the band gap of 2.51 eV, of which a film 500 nm thick on a mirror, with no reflection at its front, absorbs 4.2. With only the radiative loss of a perfect absorber with that gap, a film's efficiency would be 8.5%.", "In a magnet one shift for all transitions is crude, and those within an ion's own shell, which colour many such crystals, are missing. If p, d or f levels of Os form a band edge, spin–orbit coupling mixes them, which can brighten a weak or forbidden transition, though not one that parity forbids. The 4f electrons of Tb are held in the core, so every transition from or to them is missing, and the real crystal can absorb light below these onsets.", "The order of its spins splits polarisations that the given structure makes alike, so the spread of the onsets is unsure, and the birefringence may owe something to that order.", "The remaining notes are on the crystal's structure and ground state.", "The ground state's band edges weren't searched for again with spin–orbit coupling, so its gap with that may be too wide.", "Without a U, the gap in r²SCAN of a compound with moments on an open d shell can be several times too narrow."]}, "run_times": {"this_property": ["Our DFT code, HSE06 single point with band energies (44 atoms, 18 k-points, bands at 7 k-points, spin-polarised): 18 min on 32 vCPUs (AMD EPYC).", "Our DFT code, r²SCAN single point with independent-particle optics, 2 runs (44 atoms, 75 k-points, spin-polarised): 65 s (1 k-point for the optics, 135 empty bands) and 42 min (205 empty bands) on 16 vCPUs (AMD EPYC).", "Together these used 21 vCPU-hours."]}}